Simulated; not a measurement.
{"series": "A free film of polar orthorhombic (Pca2₁) HfO2 with (011) faces, 8 layers of cations thick, at its crystal's own lattice, with 2 × (H2O taken up) on each face of the cell", "what_changes": "what cancels the polarisation's bound charge", "about": "These values are gathered from the members' own records, and the series may have further members that aren't given here. A pair of members is compared in the methods that have both. The methods disagree on it if two put it in opposite orders, each by more than any stated margin, and it's otherwise too close to tell if one is within that margin. Signs are counted likewise. A percentage is null where the mean size is within the margin. Agreement between methods doesn't show that they're right.", "quantities": [{"quantity": "the film's energy over the compound's usual crystal, against free H2O at 0 K, in meV per cation", "methods_and_checks": [{"for": ["nothing"], "about": "Single points, in VASP unless another code is named, on r²SCAN+rVV10 structures that the learned potential PET-MAD searched, at 0 K with static nuclei. One-shot HSE06 is HSE06's energy and levels on r²SCAN+rVV10's orbitals, without self-consistency. r²SCAN+rVV10's adsorption energies of water, with no vibrations, against 10 heats measured on oxides' powders: 39% off on average (our mark is 25%), and 10 are too large in size; the changes between them are 59% off (mark 50%), and 26 of 33 go the right way. This missed our marks. r²SCAN+rVV10's adsorption energies of water and ammonia, with no vibrations, against 6 from thermal desorption off single faces of TiO2 and MgO: 24% off on average (our mark is 25%), and 5 are too large in size; the changes between them are 40% off (mark 50%), and 6 of 6 go the right way. This met our marks. r²SCAN+rVV10's surface energies with water, against 7 measured on powders: 62% off on average (our mark is 25%), and 0 are too large in size; the changes between them are 92% off (mark 50%), and 13 of 17 go the right way. This missed our marks. A search with twice the effort, from another seed, found a lower form, by over 0.02 J/m², in 3 of 34 films with an ending or moved ions that keep their phase. The largest gain was 0.09 J/m², or 8% of their mean surface energy. The records give the forms so found, but a film with no such start may have missed as much."}, {"for": ["1 × (H⁺ taken off on the polarisation's positive face and H⁺ added on its negative one)"], "about": "Single points, in VASP unless another code is named, on r²SCAN+rVV10 structures that the learned potential PET-MAD searched, at 0 K with static nuclei. One-shot HSE06 is HSE06's energy and levels on r²SCAN+rVV10's orbitals, without self-consistency. It hasn't been checked against measurements. A search with twice the effort, from another seed, found a lower form, by over 0.02 J/m², in 3 of 34 films with an ending or moved ions that keep their phase. The largest gain was 0.09 J/m², or 8% of their mean surface energy. The records give the forms so found, but a film with no such start may have missed as much."}], "members": [{"member": "nothing", "note": "Its faces have over 11 μC/cm² of uncancelled charge. The bare film that its change counts from is only metastable, 0.36 J/m² over one that has left the phase, in r²SCAN+rVV10.", "r²SCAN+rVV10": 206.8, "r²SCAN": 179.3, "PBEsol": 155.2, "LDA": 123.2, "one-shot HSE06": 182.5}, {"member": "1 × (H⁺ taken off on the polarisation's positive face and H⁺ added on its negative one)", "note": "The bare film that its change counts from is only metastable, 0.36 J/m² over one that has left the phase, in r²SCAN+rVV10.", "r²SCAN+rVV10": 168.5, "r²SCAN": 143.4, "PBEsol": 126.4, "LDA": 95.8, "one-shot HSE06": 151.4}], "agreement": {"margin": 3.0, "all methods": {"on_each_member's_sign": {"agree": 2, "disagree": 0}, "on_each_pair's_order": {"agree": 1, "disagree": 0}}, "r²SCAN against r²SCAN+rVV10": {"on_each_member's_sign": {"agree": 2, "disagree": 0}, "on_each_pair's_order": {"agree": 1, "disagree": 0}, "mean_difference": -26.3, "mean_absolute_difference_as_percent_of_the_mean_size": 14.0, "mean_absolute_difference_in_changes_between_members_as_percent_of_their_mean_size": 6.3}, "PBEsol against r²SCAN+rVV10": {"on_each_member's_sign": {"agree": 2, "disagree": 0}, "on_each_pair's_order": {"agree": 1, "disagree": 0}, "mean_difference": -46.9, "mean_absolute_difference_as_percent_of_the_mean_size": 25.0, "mean_absolute_difference_in_changes_between_members_as_percent_of_their_mean_size": 24.8}, "LDA against r²SCAN+rVV10": {"on_each_member's_sign": {"agree": 2, "disagree": 0}, "on_each_pair's_order": {"agree": 1, "disagree": 0}, "mean_difference": -78.2, "mean_absolute_difference_as_percent_of_the_mean_size": 41.6, "mean_absolute_difference_in_changes_between_members_as_percent_of_their_mean_size": 28.5}, "one-shot HSE06 against r²SCAN+rVV10": {"on_each_member's_sign": {"agree": 2, "disagree": 0}, "on_each_pair's_order": {"agree": 1, "disagree": 0}, "mean_difference": -20.7, "mean_absolute_difference_as_percent_of_the_mean_size": 11.0, "mean_absolute_difference_in_changes_between_members_as_percent_of_their_mean_size": 18.8}}}, {"quantity": "the film's gap, in eV", "methods_and_checks": ["Single points, in VASP unless another code is named, on r²SCAN+rVV10 structures that the learned potential PET-MAD searched, at 0 K with static nuclei. One-shot HSE06 is HSE06's energy and levels on r²SCAN+rVV10's orbitals, without self-consistency. The crystals' ionisation energies in HSE06, one-shot or self-consistent, against 9 from photoemission on oxides and GaN: 7% off on average (our mark is 10%), and 3 are too large in size; the changes between them are 71% off (mark 50%), and 24 of 27 go the right way. This missed our marks. A search with twice the effort, from another seed, found a lower form, by over 0.02 J/m², in 3 of 34 films with an ending or moved ions that keep their phase. The largest gain was 0.09 J/m², or 8% of their mean surface energy. The records give the forms so found, but a film with no such start may have missed as much. With hydrogen on the faces, the levels depend on which of several nearly tied arrangements is lowest. In 33 of our first 94 watered films with several forms, those within 0.1 eV of each other differed by over 0.5 eV in the vacuum's step, and by up to 1.9 eV, or 30% of an ionisation energy. One-shot gaps are wider than self-consistent ones by 10% in TiO2, 32% in CeO2, and within 5% of them in our other compounds that had both."], "members": [{"member": "nothing", "note": "Its faces have over 11 μC/cm² of uncancelled charge. The bare film that its change counts from is only metastable, 0.36 J/m² over one that has left the phase, in r²SCAN+rVV10.", "r²SCAN+rVV10": 3.01, "one-shot HSE06": 3.87}, {"member": "1 × (H⁺ taken off on the polarisation's positive face and H⁺ added on its negative one)", "note": "The bare film that its change counts from is only metastable, 0.36 J/m² over one that has left the phase, in r²SCAN+rVV10.", "r²SCAN+rVV10": 4.7, "one-shot HSE06": 5.83}], "agreement": {"margin": 0.05, "one-shot HSE06 against r²SCAN+rVV10": {"on_each_member's_sign": {"agree": 2, "disagree": 0}, "on_each_pair's_order": {"agree": 1, "disagree": 0}, "mean_difference": 0.995, "mean_absolute_difference_as_percent_of_the_mean_size": 25.8, "mean_absolute_difference_in_changes_between_members_as_percent_of_their_mean_size": 16.0}}}, {"quantity": "the vacuum's level beside the polarisation's negative face, over that beside its positive one, in eV", "methods_and_checks": ["Single points, in VASP unless another code is named, on r²SCAN+rVV10 structures that the learned potential PET-MAD searched, at 0 K with static nuclei. One-shot HSE06 is HSE06's energy and levels on r²SCAN+rVV10's orbitals, without self-consistency. It hasn't been checked against measurements. A search with twice the effort, from another seed, found a lower form, by over 0.02 J/m², in 3 of 34 films with an ending or moved ions that keep their phase. The largest gain was 0.09 J/m², or 8% of their mean surface energy. The records give the forms so found, but a film with no such start may have missed as much. With hydrogen on the faces, the levels depend on which of several nearly tied arrangements is lowest. In 33 of our first 94 watered films with several forms, those within 0.1 eV of each other differed by over 0.5 eV in the vacuum's step, and by up to 1.9 eV, or 30% of an ionisation energy."], "members": [{"member": "nothing", "note": "Its faces have over 11 μC/cm² of uncancelled charge. The bare film that its change counts from is only metastable, 0.36 J/m² over one that has left the phase, in r²SCAN+rVV10.", "r²SCAN+rVV10": 2.43, "r²SCAN": 2.44, "PBEsol": 2.23, "LDA": 2.22}, {"member": "1 × (H⁺ taken off on the polarisation's positive face and H⁺ added on its negative one)", "note": "The bare film that its change counts from is only metastable, 0.36 J/m² over one that has left the phase, in r²SCAN+rVV10.", "r²SCAN+rVV10": -1.37, "r²SCAN": -1.38, "PBEsol": -1.25, "LDA": -1.2}], "agreement": {"margin": 0.05, "all methods": {"on_each_member's_sign": {"agree": 2, "disagree": 0}, "on_each_pair's_order": {"agree": 1, "disagree": 0}}, "r²SCAN against r²SCAN+rVV10": {"on_each_member's_sign": {"agree": 2, "disagree": 0}, "on_each_pair's_order": {"agree": 1, "disagree": 0}, "mean_difference": 0.0, "mean_absolute_difference_as_percent_of_the_mean_size": 0.5, "mean_absolute_difference_in_changes_between_members_as_percent_of_their_mean_size": 0.5}, "PBEsol against r²SCAN+rVV10": {"on_each_member's_sign": {"agree": 2, "disagree": 0}, "on_each_pair's_order": {"agree": 1, "disagree": 0}, "mean_difference": -0.04, "mean_absolute_difference_as_percent_of_the_mean_size": 8.4, "mean_absolute_difference_in_changes_between_members_as_percent_of_their_mean_size": 8.4}, "LDA against r²SCAN+rVV10": {"on_each_member's_sign": {"agree": 2, "disagree": 0}, "on_each_pair's_order": {"agree": 1, "disagree": 0}, "mean_difference": -0.02, "mean_absolute_difference_as_percent_of_the_mean_size": 10.0, "mean_absolute_difference_in_changes_between_members_as_percent_of_their_mean_size": 10.0}}}, {"quantity": "the polar shift in the film's middle, as a percentage of the crystal's", "methods_and_checks": ["Single points, in VASP unless another code is named, on r²SCAN+rVV10 structures that the learned potential PET-MAD searched, at 0 K with static nuclei. One-shot HSE06 is HSE06's energy and levels on r²SCAN+rVV10's orbitals, without self-consistency. It hasn't been checked against measurements. A search with twice the effort, from another seed, found a lower form, by over 0.02 J/m², in 3 of 34 films with an ending or moved ions that keep their phase. The largest gain was 0.09 J/m², or 8% of their mean surface energy. The records give the forms so found, but a film with no such start may have missed as much. With hydrogen on the faces, the levels depend on which of several nearly tied arrangements is lowest. In 33 of our first 94 watered films with several forms, those within 0.1 eV of each other differed by over 0.5 eV in the vacuum's step, and by up to 1.9 eV, or 30% of an ionisation energy."], "members": [{"member": "nothing", "note": "Its faces have over 11 μC/cm² of uncancelled charge. The bare film that its change counts from is only metastable, 0.36 J/m² over one that has left the phase, in r²SCAN+rVV10.", "r²SCAN+rVV10": 65.0}, {"member": "1 × (H⁺ taken off on the polarisation's positive face and H⁺ added on its negative one)", "note": "The bare film that its change counts from is only metastable, 0.36 J/m² over one that has left the phase, in r²SCAN+rVV10.", "r²SCAN+rVV10": 104.0}]}]}